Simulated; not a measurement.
{"formula": "C5H6O2S3Se", "space_group": "P2_1/c", "property": "effective masses", "method": {"name": "r²SCAN+rVV10 without spin–orbit coupling or phonons, as the bare bands' conductivity masses, averaged over each edge's carriers at 300 K", "program": "The DFT code and BoltzTraP2 26.3.1"}, "notes": ["A carrier's mass is the harmonic mean over directions.", "The distance to the next band is the least at one k-point, among the states within 0.1 eV of the edge.", "A density-of-states mass gives the effective density of states at 300 K, and can lie under the conductivity mass where a band isn't parabolic.", "Values are capped at 50 mₑ. A heavier mass is only rough, and the interpolation's noise can make it far too light.", "Coordinates of k are in the reciprocal axes of the conventional cell."], "caution": "The crystal's structure or ground state is in some doubt; see the notes after the results.", "structure": {"cell": {"a": 11.843, "b": 6.595, "c": 10.544, "beta": 98.85}, "sites": [["C", "4e", 0.0946, 0.198, 0.0858], ["C", "4e", 0.1946, 0.0585, 0.1305], ["C", "4e", 0.284, 0.1082, 0.6985], ["C", "4e", 0.3041, 0.1859, 0.1391], ["C", "4e", 0.3372, 0.5811, 0.8289], ["H", "4e", 0.0131, 0.1486, 0.111], ["H", "4e", 0.0866, 0.2236, 0.9826], ["H", "4e", 0.1962, 0.5697, 0.5652], ["H", "4e", 0.3272, 0.2045, 0.0433], ["H", "4e", 0.3067, 0.1056, 0.8027], ["H", "4e", 0.3269, -0.0155, 0.6564], ["O", "4e", 0.0862, 0.0568, 0.784], ["O", "4e", 0.1067, 0.6028, 0.0749], ["Se", "4e", 0.4027, 0.7349, 0.9625], ["S", "4e", 0.1314, 0.0636, 0.6639], ["S", "4e", 0.1921, 0.5508, 0.7904], ["S", "4e", 0.4197, 0.044, 0.233]], "relaxed_in": "r²SCAN+rVV10", "starting_structure": "a measured one from the Crystallography Open Database"}, "values": {"electron_mass_mₑ": 4.1, "electron_masses_by_direction_mₑ": {"along b": 2.6, "along c": 2.9, "normal to the bc plane": "over 50"}, "electron_density_of_states_mass_mₑ": 3.7, "effective_density_of_conduction_states_at_300_K_per_cm3": 1.8e+20, "conduction_bottom_at": "zone-boundary point k = (0.5, 0, 0)", "distance_to_the_next_conduction_band_eV": 0.03, "hole_mass_mₑ": 24, "hole_masses_by_direction_mₑ": {"along b": 9.9, "along c": 43, "normal to the bc plane": "over 50"}, "hole_density_of_states_mass_mₑ": 18, "effective_density_of_valence_states_at_300_K_per_cm3": 1.9e+21, "valence_top_at": "zone-boundary point k = (0, 0.5, 0.5)", "distance_to_the_next_valence_band_eV": 0.0}, "ground_state": {"method": "r²SCAN+rVV10", "program": "dft", "energy_above_hull_meV_per_atom": 236, "magnetic_order": "none"}, "notes_on_the_results": {"notes": ["Electrons, whose edge lies at the zone-boundary point k = (0.5, 0, 0): 2.64 mₑ along b, 2.89 along c and 66 normal to the bc plane, with a harmonic mean of 4.06. Their density-of-states mass, with all bands and valleys, is 3.74 mₑ. At the edge's own wavevector, the next band lies 0.21 eV higher. Among the states within 0.1 eV of the edge, that vertical distance falls to about 0.03 eV.", "Holes, whose edge lies at the zone-boundary point k = (0, 0.5, 0.5): 9.91 mₑ along b, 43.1 along c and 1000 normal to the bc plane, with a harmonic mean of 24.0. Their density-of-states mass, with all bands and valleys, is 17.9 mₑ. Two bands meet at the edge, to within 5 meV.", "The remaining notes are on the crystal's structure and ground state.", "In our tests on crystals of molecules, so narrow a gap in r²SCAN+rVV10 was typically 25 to 40% narrower than HSE06's, which may itself be too narrow."], "on_the_method": {"known_error": "We have no test on crystals of molecules or on bands as narrow as its electrons' and holes', whose masses depend strongly on the functional, and whose real carriers often hop as small polarons."}}, "run_times": {"this_property": ["r²SCAN+rVV10 single point with band energies, 6 runs (68 atoms, 12 k-points): from 15 s (bands at 1 k-point) to 2.0 min (bands at 320 k-points) on 16 vCPUs (Intel Xeon), summing to 6.0 min.", "BoltzTraP2, band interpolation and Boltzmann transport (68 atoms, 8 bands, 221 irreducible k-points): 3 s on 4 vCPUs (AMD EPYC).", "Together these used 96 vCPU-minutes."]}}